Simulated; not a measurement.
{"formula": "UO2Cl2", "space_group": "Pnma", "property": "effective masses", "method": {"name": "r²SCAN without spin–orbit coupling or phonons, as the bare bands' conductivity masses, averaged over each edge's carriers at 300 K", "program": "The DFT code and BoltzTraP2 26.3.1"}, "notes": ["A carrier's mass is the harmonic mean over directions.", "The distance to the next band is the least at one k-point, among the states within 0.1 eV of the edge.", "Values are capped at 50 mₑ. A heavier mass is only rough, and the interpolation's noise can make it far too light.", "In reality an actinide's 5f bands are much changed by spin–orbit coupling and by correlation, which are left out, so the figures for any edge that is made of them are only a rough guide.", "The remaining notes are on the crystal's structure and ground state.", "Where empty 5f levels set the gap, that in r²SCAN can be far narrower than a hybrid functional's, and we haven't tested it against measurement.", "With spin–orbit coupling a gap in r²SCAN is usually too narrow, so it needn't be nearer the real one than the gap without."], "caution": "Some of these results are doubtful; see the notes after them.", "structure": {"cell": {"a": 5.792, "b": 8.471, "c": 8.79}, "sites": [["U", "4c", 0.0665, 0.25, 0.0699], ["O", "4c", 0.2999, 0.25, 0.9449], ["O", "4c", 0.3334, 0.25, 0.2908], ["Cl", "8d", 0.1824, 0.558, 0.1256]], "relaxed_in": "r²SCAN", "starting_structure": "a measured one from the Crystallography Open Database"}, "values": {"electron_mass_mₑ": 23, "electron_masses_by_direction_mₑ": {"along b": 9.3, "along c": "over 50", "along a": "over 50"}, "electron_density_of_states_mass_mₑ": 26, "effective_density_of_conduction_states_at_300_K_per_cm3": 3.3e+21, "conduction_bottom_at": "Γ", "distance_to_the_next_conduction_band_eV": 0.0, "hole_mass_mₑ": 1.3, "hole_masses_by_direction_mₑ": {"along b": 0.52, "along c": 3.8, "along a": 6.7}, "hole_density_of_states_mass_mₑ": 2.0, "effective_density_of_valence_states_at_300_K_per_cm3": 6.9e+19, "valence_top_at": "Γ", "distance_to_the_next_valence_band_eV": 0.06}, "ground_state": {"method": "r²SCAN", "program": "dft", "energy_above_hull_meV_per_atom": 0, "magnetic_order": "none"}, "notes_on_the_results": {"notes": ["Electrons, whose edge lies at Γ: 9.31 mₑ along b, 76 along c and 130 along a, with a harmonic mean of 23.4. Their density-of-states mass, with all bands and valleys, is 25.9 mₑ. At the edge's own wavevector, the next band lies 0.02 eV higher. Among the states within 0.1 eV of the edge, that vertical distance falls to zero."], "on_the_method": {"known_error": "We have no test on bands as narrow as its electrons', whose masses depend strongly on the functional, and whose real carriers often hop as small polarons."}}, "run_times": {"this_property": ["r²SCAN single point with band energies, 6 runs (20 atoms, 24 k-points): from 15 s (bands at 35 k-points) to 55 s (bands at 320 k-points) on 16 vCPUs (AMD EPYC), summing to 3.7 min.", "r²SCAN single point with band energies (20 atoms, 24 k-points, bands at 1 k-point): 33 s on 4 vCPUs (AMD EPYC).", "BoltzTraP2, band interpolation and Boltzmann transport (20 atoms, 28 bands, 513 irreducible k-points): 27 s on 4 vCPUs (AMD EPYC).", "Together these used 63 vCPU-minutes."]}}